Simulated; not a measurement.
{"formula": "Ba3Pb2ThO9", "space_group": "P-3m1", "property": "refractive index and optical absorption", "method": {"name": "r²SCAN by independent particles, moved to HSE06's gap, without excitons, local fields, phonons or spin–orbit coupling", "program": "dft", "known_error": "In our tests on 54 crystals with direct gaps over 1.2 eV, it missed the refractive index measured below the gap by 3% on average, while Abbe numbers were about a quarter too high, and absorption near the edge was often only half the measured."}, "notes": ["If p, d or f levels of Pb form a band edge, spin–orbit coupling mixes them, which can brighten a weak or forbidden transition, though not one that parity forbids, and can shrink the spread between polarisations.", "The onsets share the error of HSE06's gap. In our tests on 150 semiconductors to which it gave 1 to 4 eV, HSE06 missed the measured gap by 0.3 eV on average, and was up to about 1 eV too narrow in ionic ones.", "The remaining notes are on the crystal's structure and ground state.", "The gap in r²SCAN is typically 20 to 30% too narrow, by our tests."], "caution": "Some of these results are doubtful; see the notes after them.", "structure": {"cell": {"a": 6.166, "c": 7.681}, "sites": [["Ba", "1a", 0, 0, 0], ["Ba", "2d", "1/3", "2/3", 0.3013], ["Pb", "2d", "1/3", "2/3", 0.8339], ["Th", "1b", 0, 0, 0.5], ["O", "3e", 0.5, 0, 0], ["O", "6i", 0.1678, 0.8322, 0.6791]], "relaxed_in": "r²SCAN", "starting_structure": "a calculated one from the Alexandria database"}, "values": {"refractive_index_at_long_wavelengths": 2.15, "electronic_permittivity": 4.61, "refractive_index_at_589_nm": 2.26, "refractive_index_at_589_nm_by_polarisation": {"across c": 2.27, "along c": 2.24}, "birefringence_at_long_wavelengths": 0.005, "birefringence_at_589_nm": 0.027, "abbe_number": null, "onset_of_direct_absorption_at_1_per_μm_eV": 2.7, "onset_above_band_gap_eV": 0.75, "onset_of_direct_absorption_at_10_per_μm_eV": 3.36, "direct_absorption_at_589_nm_per_μm": 0.019, "efficiency_of_an_ideal_solar_cell_0.5_μm_thick_by_direct_absorption_percent": 7.0}, "ground_state": {"method": "r²SCAN", "program": "dft", "energy_above_hull_meV_per_atom": 36, "magnetic_order": "none"}, "notes_on_the_results": {"notes": ["Every transition is moved up by 0.69 eV, which makes the least direct gap 2.10 eV, as in HSE06. The band gap in HSE06 is 1.95 eV, and without phonons nothing is absorbed between the two.", "The transition across r²SCAN's least direct gap, at Γ, is weak: its Kane energy 2|p|²/m is 0.09 eV, as a mean over polarisations (0.13 across c and 0.00 along c). That is summed over the 2 transitions within about 0.03 eV of the lowest. The first transition at that point whose mean Kane energy is 1 eV or more lies 0.58 eV higher.", "Direct absorption that is under 1 per μm, but can still matter in a thick piece, begins at the least direct gap of 2.10 eV.", "Some polarisation reaches 1 per μm at 2.69 eV, and at 3.02 eV all of them do, a spread of 0.33 eV. By axis, it is first reached at 2.69 eV across c and 3.02 eV along c.", "Up to 9 eV, the mean ε₂, smoothed by 0.1 eV, has peaks of 4.2 at 4.0 eV, 2.3 at 5.4 eV and 6.0 at 7.8 eV.", "Light of 589 nm lies above the direct gap, so the index there is the real part of a complex one, which we haven't tested and which can change fast with the wavelength. The mean index rises by 0.1221 from 656 to 486 nm, for an Abbe number of 10.3, which doesn't count, since the crystal absorbs at or near those wavelengths.", "Sunlight (AM1.5G) offers 15.7 mA/cm² above the band gap of 1.95 eV, of which a film 500 nm thick on a mirror, with no reflection at its front, absorbs 4.7 by direct transitions. With only the radiative loss of a perfect absorber with that gap, a film's efficiency would be 7.0%.", "Spin–orbit coupling, which is left out, narrows the least direct gap by 0.22 eV, and may move the onsets by as much. The absorption at 589 nm could then be much stronger."]}, "run_times": {"this_property": ["HSE06 single point (15 atoms, 72 k-points): 31 s on 16 vCPUs (Intel Xeon).", "r²SCAN single point with independent-particle optics (15 atoms, 100 k-points, 141 bands, k·p interpolation between the k-points): 34 s on 4 vCPUs (AMD EPYC).", "r²SCAN single point with independent-particle optics (15 atoms, 100 k-points, 1 k-point for the optics, 48 empty bands): 31 s on 4 vCPUs (Intel Xeon).", "Together these used 13 vCPU-minutes."]}}